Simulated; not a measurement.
{"series": "Monolayers with Rb as an adatom", "what_changes": "the host", "about": "These values are gathered from the members' own records, and the series may have further members that aren't given here. A pair of members is compared in the methods that have both. The methods disagree on it if two put it in opposite orders, each by more than any stated margin, and it's otherwise too close to tell if one is within that margin. Signs are counted likewise. A percentage is null where the mean size is within the margin. Agreement between methods doesn't show that they're right.", "quantities": [{"quantity": "the neutral defect's formation energy, with every element from its own phase, in eV", "methods_and_checks": ["Plane-wave DFT, of single defects or pairs in free-standing monolayers, in cells of 72 to 252 sites at Γ, with no spin–orbit coupling. Each charge's lowest shape and spin was searched for, and charged cells are corrected to a lone defect. HSE06, r²SCAN+rVV10 and rev-vdW-DF2 are relaxed on their own lattices. The screened hybrid, whose exact exchange follows the sheet's screening, is a single point on HSE06's structure. X_Y is X on a site of Y, v a vacancy, ad an adatom and i an interstitial. The levels missed their lab check, by about 15% of the gap against 12 that were measured on substrates, and ordered those no better than chance. HSE06's type of doping was right in 24 of 26 cases. No formation energy was checked against a measurement."], "members": [{"member": "Rb_ad in MoS₂", "note": "A carrier spreads over the cell, so this value depends on the cell's size. In r²SCAN+rVV10 it moves by +0.22 eV from Γ to the zone's boundary.", "HSE06": -0.93, "r²SCAN+rVV10": -1.29, "rev-vdW-DF2": -1.03}, {"member": "Rb_ad in WS₂", "note": "A carrier spreads over the cell, so this value depends on the cell's size. In r²SCAN+rVV10 it moves by +0.32 eV from Γ to the zone's boundary.", "HSE06": -0.51, "r²SCAN+rVV10": -0.87, "rev-vdW-DF2": -0.65}, {"member": "Rb_ad in WSe₂", "note": "A carrier spreads over the cell, so this value depends on the cell's size. In r²SCAN+rVV10 it moves by +0.24 eV from Γ to the zone's boundary.", "HSE06": -0.2, "r²SCAN+rVV10": -0.57, "rev-vdW-DF2": -0.37}, {"member": "Rb_ad in MoSe₂", "note": "The defect overlaps its images, so this value depends on the cell's size. In r²SCAN+rVV10 it moves by +0.16 eV from Γ to the zone's boundary. In r²SCAN+rVV10 and rev-vdW-DF2 a carrier spreads over the cell, unlike in HSE06.", "HSE06": -0.58, "r²SCAN+rVV10": -0.95, "rev-vdW-DF2": -0.67}, {"member": "Rb_ad in MoTe₂", "note": "The defect overlaps its images, so this value depends on the cell's size. In r²SCAN+rVV10 it moves by +0.13 eV from Γ to the zone's boundary. In r²SCAN+rVV10 and rev-vdW-DF2 a carrier spreads over the cell, unlike in HSE06.", "HSE06": -0.7, "r²SCAN+rVV10": -0.86, "rev-vdW-DF2": -0.62}, {"member": "Rb_ad in h-BN", "note": "In HSE06 electrons reach far into the cell's vacuum, so that state may not be bound.", "HSE06": 0.72, "r²SCAN+rVV10": 0.62, "rev-vdW-DF2": 0.53}, {"member": "Rb_ad in InSe", "note": "A carrier spreads over the cell, so this value depends on the cell's size. In r²SCAN+rVV10 it moves by +0.33 eV from Γ to the zone's boundary.", "HSE06": -0.99, "r²SCAN+rVV10": -1.17, "rev-vdW-DF2": -1.39}, {"member": "Rb_ad in SnS₂", "note": "A carrier spreads over the cell, so this value depends on the cell's size. In r²SCAN+rVV10 it moves by +0.18 eV from Γ to the zone's boundary.", "HSE06": -1.76, "r²SCAN+rVV10": -2.13, "rev-vdW-DF2": -2.15}], "agreement": {"margin": 0.1, "all methods": {"on_each_member's_sign": {"agree": 8, "disagree": 0}, "on_each_pair's_order": {"agree": 24, "disagree": 1, "too_close_to_tell": 3}}, "r²SCAN+rVV10 against HSE06": {"on_each_member's_sign": {"agree": 8, "disagree": 0}, "on_each_pair's_order": {"agree": 24, "disagree": 0, "too_close_to_tell": 4}, "mean_difference": -0.284, "mean_absolute_difference_as_percent_of_the_mean_size": 35.5, "mean_absolute_difference_in_changes_between_members_as_percent_of_their_mean_size": 15.5}, "rev-vdW-DF2 against HSE06": {"on_each_member's_sign": {"agree": 8, "disagree": 0}, "on_each_pair's_order": {"agree": 24, "disagree": 0, "too_close_to_tell": 4}, "mean_difference": -0.175, "mean_absolute_difference_as_percent_of_the_mean_size": 24.4, "mean_absolute_difference_in_changes_between_members_as_percent_of_their_mean_size": 22.7}}}, {"quantity": "the (+1/0) level, in eV above the middle of each method's own gap", "methods_and_checks": ["Plane-wave DFT, of single defects or pairs in free-standing monolayers, in cells of 72 to 252 sites at Γ, with no spin–orbit coupling. Each charge's lowest shape and spin was searched for, and charged cells are corrected to a lone defect. HSE06, r²SCAN+rVV10 and rev-vdW-DF2 are relaxed on their own lattices. The screened hybrid, whose exact exchange follows the sheet's screening, is a single point on HSE06's structure. X_Y is X on a site of Y, v a vacancy, ad an adatom and i an interstitial. The levels missed their lab check, by about 15% of the gap against 12 that were measured on substrates, and ordered those no better than chance. HSE06's type of doping was right in 24 of 26 cases. No formation energy was checked against a measurement."], "members": [{"member": "Rb_ad in MoS₂", "note": "HSE06's gap is 2.22 eV. A carrier spreads over the cell, so this is a shallow, band-like level whose depth is mostly set by the cell's size, above all in the screened hybrid. In r²SCAN+rVV10 it moves by +0.22 eV from Γ to the zone's boundary.", "HSE06": 0.67, "screened hybrid": 0.69, "r²SCAN+rVV10": 0.52, "rev-vdW-DF2": 0.52}, {"member": "Rb_ad in WS₂", "note": "HSE06's gap is 2.36 eV. A carrier spreads over the cell, so this is a shallow, band-like level whose depth is mostly set by the cell's size, above all in the screened hybrid. In r²SCAN+rVV10 it moves by +0.32 eV from Γ to the zone's boundary.", "HSE06": 0.74, "screened hybrid": 0.72, "r²SCAN+rVV10": 0.61, "rev-vdW-DF2": 0.57}, {"member": "Rb_ad in WSe₂", "note": "HSE06's gap is 2.08 eV. A carrier spreads over the cell, so this is a shallow, band-like level whose depth is mostly set by the cell's size, above all in the screened hybrid. In r²SCAN+rVV10 it moves by +0.24 eV from Γ to the zone's boundary.", "HSE06": 0.62, "screened hybrid": 0.6, "r²SCAN+rVV10": 0.5, "rev-vdW-DF2": 0.44}, {"member": "Rb_ad in MoSe₂", "note": "HSE06's gap is 1.98 eV. The defect overlaps its images, so this value depends on the cell's size. In r²SCAN+rVV10 it moves by +0.16 eV from Γ to the zone's boundary. In the screened hybrid, r²SCAN+rVV10, rev-vdW-DF2 and r²SCAN+rVV10 with spin–orbit coupling a carrier spreads over the cell, unlike in HSE06.", "HSE06": 0.56, "screened hybrid": 0.57, "r²SCAN+rVV10": 0.45, "rev-vdW-DF2": 0.43}, {"member": "Rb_ad in MoTe₂", "note": "HSE06's gap is 1.57 eV. The defect overlaps its images, so this value depends on the cell's size. In r²SCAN+rVV10 it moves by +0.13 eV from Γ to the zone's boundary. In r²SCAN+rVV10, rev-vdW-DF2 and r²SCAN+rVV10 with spin–orbit coupling a carrier spreads over the cell, unlike in HSE06.", "HSE06": 0.23, "screened hybrid": 0.32, "r²SCAN+rVV10": 0.29, "rev-vdW-DF2": 0.29}, {"member": "Rb_ad in h-BN", "note": "HSE06's gap is 5.67 eV. In HSE06 and the screened hybrid electrons reach far into the cell's vacuum, so that state may not be bound.", "HSE06": 0.46, "screened hybrid": 0.77, "r²SCAN+rVV10": 0.27, "rev-vdW-DF2": 0.24}, {"member": "Rb_ad in InSe", "note": "HSE06's gap is 2.27 eV. A carrier spreads over the cell, so this is a shallow, band-like level whose depth is mostly set by the cell's size, above all in the screened hybrid. In r²SCAN+rVV10 it moves by +0.33 eV from Γ to the zone's boundary.", "HSE06": 0.78, "screened hybrid": 0.87, "r²SCAN+rVV10": 0.7, "rev-vdW-DF2": 0.4}, {"member": "Rb_ad in SnS₂", "note": "HSE06's gap is 2.52 eV. A carrier spreads over the cell, so this is a shallow, band-like level whose depth is mostly set by the cell's size, above all in the screened hybrid. In r²SCAN+rVV10 it moves by +0.18 eV from Γ to the zone's boundary.", "HSE06": 0.87, "screened hybrid": 0.94, "r²SCAN+rVV10": 0.63, "rev-vdW-DF2": 0.4}], "agreement": {"margin": 0.1, "all methods": {"on_each_member's_sign": {"agree": 8, "disagree": 0}, "on_each_pair's_order": {"agree": 9, "disagree": 6, "too_close_to_tell": 13}}, "screened hybrid against HSE06": {"on_each_member's_sign": {"agree": 8, "disagree": 0}, "on_each_pair's_order": {"agree": 18, "disagree": 1, "too_close_to_tell": 9}, "mean_difference": 0.0687, "mean_absolute_difference_as_percent_of_the_mean_size": 12.8, "mean_absolute_difference_in_changes_between_members_as_percent_of_their_mean_size": 47.2}, "r²SCAN+rVV10 against HSE06": {"on_each_member's_sign": {"agree": 8, "disagree": 0}, "on_each_pair's_order": {"agree": 19, "disagree": 0, "too_close_to_tell": 9}, "mean_difference": -0.12, "mean_absolute_difference_as_percent_of_the_mean_size": 21.9, "mean_absolute_difference_in_changes_between_members_as_percent_of_their_mean_size": 41.7}, "rev-vdW-DF2 against HSE06": {"on_each_member's_sign": {"agree": 8, "disagree": 0}, "on_each_pair's_order": {"agree": 13, "disagree": 3, "too_close_to_tell": 12}, "mean_difference": -0.205, "mean_absolute_difference_as_percent_of_the_mean_size": 35.7, "mean_absolute_difference_in_changes_between_members_as_percent_of_their_mean_size": 77.7}}}, {"quantity": "the (0/-1) level, in eV above the middle of each method's own gap", "methods_and_checks": ["Plane-wave DFT, of single defects or pairs in free-standing monolayers, in cells of 72 to 252 sites at Γ, with no spin–orbit coupling. Each charge's lowest shape and spin was searched for, and charged cells are corrected to a lone defect. HSE06, r²SCAN+rVV10 and rev-vdW-DF2 are relaxed on their own lattices. The screened hybrid, whose exact exchange follows the sheet's screening, is a single point on HSE06's structure. X_Y is X on a site of Y, v a vacancy, ad an adatom and i an interstitial. The levels missed their lab check, by about 15% of the gap against 12 that were measured on substrates, and ordered those no better than chance. HSE06's type of doping was right in 24 of 26 cases. No formation energy was checked against a measurement."], "members": [{"member": "Rb_ad in MoS₂", "note": "No such level was found in or near the gap."}, {"member": "Rb_ad in WS₂", "note": "No such level was found in or near the gap."}, {"member": "Rb_ad in WSe₂", "note": "HSE06's gap is 2.08 eV. A carrier spreads over the cell at one of the two charges, so this value depends on the cell's size. In r²SCAN+rVV10 it moves by -0.23 eV from Γ to the zone's boundary. At the charge -1 the carrier is lower when spread over the cell in r²SCAN+rVV10, where a higher state that holds it is counted.", "HSE06": 1.36, "screened hybrid": 1.33, "r²SCAN+rVV10": 1.33, "rev-vdW-DF2": 1.16}, {"member": "Rb_ad in MoSe₂", "note": "No such level was found in or near the gap."}, {"member": "Rb_ad in MoTe₂", "note": "HSE06's gap is 1.57 eV. In HSE06 and the screened hybrid the perfect sheet's own level for trapped electrons is deeper than this one or within 0.2 eV of it, so in this step the defect holds them little better, if at all. In r²SCAN+rVV10, rev-vdW-DF2 and r²SCAN+rVV10 with spin–orbit coupling a carrier spreads over the cell, unlike in HSE06. At the charge -1, r²SCAN+rVV10 has another shape or spin than HSE06, and rev-vdW-DF2 starts from that.", "HSE06": 0.81, "screened hybrid": 0.9, "r²SCAN+rVV10": 0.86, "rev-vdW-DF2": 0.91}, {"member": "Rb_ad in h-BN", "note": "Its ion drifted away from the sheet."}, {"member": "Rb_ad in InSe", "note": "No such level was found in or near the gap."}, {"member": "Rb_ad in SnS₂", "note": "HSE06's gap is 2.52 eV. A carrier spreads over the cell at one of the two charges, so this value depends on the cell's size.", "HSE06": 1.51, "screened hybrid": 1.52}], "agreement": {"margin": 0.1, "all methods": {"on_each_member's_sign": {"agree": 3, "disagree": 0}, "on_each_pair's_order": {"agree": 3, "disagree": 0}}, "screened hybrid against HSE06": {"on_each_member's_sign": {"agree": 3, "disagree": 0}, "on_each_pair's_order": {"agree": 3, "disagree": 0}, "mean_difference": 0.0233, "mean_absolute_difference_as_percent_of_the_mean_size": 3.5, "mean_absolute_difference_in_changes_between_members_as_percent_of_their_mean_size": 17.1}, "r²SCAN+rVV10 against HSE06": {"on_each_member's_sign": {"agree": 2, "disagree": 0}, "on_each_pair's_order": {"agree": 1, "disagree": 0}, "mean_difference": 0.01, "mean_absolute_difference_as_percent_of_the_mean_size": 3.7, "mean_absolute_difference_in_changes_between_members_as_percent_of_their_mean_size": 14.5}, "rev-vdW-DF2 against HSE06": {"on_each_member's_sign": {"agree": 2, "disagree": 0}, "on_each_pair's_order": {"agree": 1, "disagree": 0}, "mean_difference": -0.05, "mean_absolute_difference_as_percent_of_the_mean_size": 13.8, "mean_absolute_difference_in_changes_between_members_as_percent_of_their_mean_size": 54.5}}}]}